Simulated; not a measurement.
{"formula": "Tl2CdSnTe4", "space_group": "I-42m", "property": "lattice thermal conductivity", "of": {"temperature_K": 600}, "method": {"name": "the phonons' Boltzmann equation with three-phonon, four-phonon and isotope scattering, and wave-like tunnelling between branches, on forces from r²SCAN+rVV10", "program": "The DFT code, phono3py 4.13 and FourPhonon 1.3, with our own scripts for the force constants", "known_error": "In our tests near 300 K, some in PBEsol, crystals that were too anharmonic for this method or had imaginary modes came out at 0.3 to 4 times the measured value."}, "notes": ["Wavevectors q are in the reciprocal axes of the conventional cell.", "The vibrations are calculated without spin–orbit coupling, which can shift them with such heavy atoms.", "The remaining notes are on the crystal's structure and ground state.", "Without spin–orbit coupling, a narrow gap in r²SCAN+rVV10 of a compound of Sb, Te, Hg or Tl can be too wide as well as too narrow."], "caution": "Some of these results are doubtful; see the notes after them.", "values": {"conductivity_W_per_m_K": null}, "structure": {"cell": {"a": 8.507, "c": 7.221}, "sites": [["Tl", "4c", 0, 0.5, 0], ["Cd", "2a", 0, 0, 0], ["Sn", "2b", 0, 0, 0.5], ["Te", "8i", 0.1807, 0.1807, 0.2595]], "relaxed_in": "r²SCAN+rVV10", "starting_structure": "a measured one from the Crystallography Open Database"}, "ground_state": {"method": "r²SCAN+rVV10", "program": "dft", "energy_above_hull_meV_per_atom": 0, "magnetic_order": "none"}, "notes_on_the_results": {"notes": ["The conductivity isn't settled, since in displacements as large as thermal motion's at 600 K the cubic forces are 30.7% of the harmonic ones, and we trust force constants of the lattice at rest only up to 30%. The fitted force constants give no imaginary phonon.", "Its phonons' widths are on average 17.3% of their frequencies, counting none as over 100%, where we trust this perturbation theory only up to 8%. Without four-phonon scattering, whose calculated rates are unsure once they are so high, the mean width would be 8.7%. The solution itself came to 0.20 W/(m K), as a mean over directions. That and the figures below may be far off, and count as no values. In our tests, crystals that were too anharmonic mostly came out at 0.4 to 0.9 times their measured conductivities, but CuI at 4 times. The force constants were fitted to the forces in 140 randomly displaced supercells, with Born charges found by perturbation theory with r²SCAN.", "By direction, the solution came to 0.15 W/(m K) in the plane of a and b, and 0.30 along c.", "The heat capacity is 1.26 MJ/(m³ K). In displacements as large as classical thermal motion's, the cubic forces are 31% of the harmonic ones. The strongest bonds set that figure, which says little of a loosely held atom. Over all the modes, most of which carry little heat, the phonons' widths are on average 17.3% of their frequencies, and would be 8.7% without four-phonon scattering. Four-phonon collisions make 41% of the scattering of those that carry the heat.", "Half of the heat is carried by phonons below 23 cm⁻¹, and nine tenths below 83, in a spectrum that reaches 193 and whose widest gap runs from 153 to 176. Half is carried by free paths of over 1.4 nm, in modes that hold 1.7% of the heat capacity. Half is carried by phonons that are faster than 1.2 km/s, and half by those that live longer than 1.3 ps. These medians follow whichever modes still carry the heat, so more scattering can raise them. Those figures are of the mean over directions. In the worst one, half of the heat is carried by modes that hold 0.29% of the heat capacity, and the carriers' velocities have a median component that way of 0.75 km/s, and their lifetimes a median of 4.2 ps. In the best, those are 2.5%, 0.95 km/s and 0.95 ps.", "By frequency, in steps of 20 cm⁻¹ from zero, the shares of the heat are 46, 18, 14, 11, 3, 3 and 4%, with 2% above 140. By branch, counted from the lowest at each wavevector, the first 6 carry 17, 22, 15, 1, 4 and 3%, and the other 18 together 37%.", "These are the 8 modes with the largest shares of the heat on this mesh of 1,458 wavevectors, each with its number of equivalent wavevectors, its frequency, speed and lifetime, and their joint share: branch 3 at q = (1/9, 0, 0), ×4, 10 cm⁻¹, 2.3 km/s, 10 ps, 3.4%; branch 2 at q = (1/9, 0, 1/9), ×8, 10 cm⁻¹, 1.4 km/s, 15 ps, 3.3%; branch 3 at q = (1/9, 0, 1/9), ×8, 17 cm⁻¹, 2.4 km/s, 4.3 ps, 3.0%; branch 1 at q = (1/9, 0, 1/9), ×8, 9 cm⁻¹, 1.3 km/s, 12 ps, 2.6%; branch 2 at q = (1/9, 0, 0), ×4, 6 cm⁻¹, 1.4 km/s, 21 ps, 2.5%; branch 1 at q = (1/9, 0, 0), ×4, 6 cm⁻¹, 1.3 km/s, 21 ps, 2.4%; branch 3 at q = (0, 0, 1/9), ×2, 15 cm⁻¹, 2.8 km/s, 7.0 ps, 2.1%; branch 2 at q = (1/9, 1/9, 1/9), ×8, 12 cm⁻¹, 1.4 km/s, 9.8 ps, 1.9%. The modes nearest Γ also stand for the longer waves that the mesh misses, so their shares, and those of the lowest frequencies, depend on the mesh. The four-phonon rates are sampled at random, so the lifetime and share of a mode that is scattered mostly that way can be far off.", "It would be 54% higher without four-phonon scattering, the same with one isotope of each element, and the same by relaxation times, which treat every collision as resisting the flow. Tunnelling between modes gives 42% of it, or 0.08 W/(m K), which is left out of the shares of the heat above. Our own correction for the longest sound waves, which phono3py's mesh samples poorly, gives 7% of the conductivity. In grains of 100 nm, whose walls scatter every phonon, it is 0.19 W/(m K), or 95% as much. That includes 0.08 W/(m K) of tunnelling, which was calculated again with the walls' scattering added to the modes' widths. Of the heat in those grains, tunnelling aside, half is carried below 28 cm⁻¹ and nine tenths below 84, and the lowest three branches carry 50%. With tunnelling, the conductivity within such a grain is 0.14 W/(m K) along a, 0.14 along b and 0.29 along c. Tunnelling isn't calculated again for the mean values without four-phonon scattering and with one isotope of each element, but is held at 0.08 W/(m K).", "By the fitted force constants, the lowest optical mode at Γ is 25 cm⁻¹, moving the atoms mostly along c, with 64% of its kinetic energy on Tl and 24% on Te; and the lowest mode of the waves that double the cell, at the zone-boundary point q = (0, 0, 1), is 18 cm⁻¹, moving the atoms mostly along c, with 99% of its kinetic energy on Tl. Under 40 cm⁻¹ the fit can be off by tens of cm⁻¹, and can hide a weak instability. A mode can be low because its atoms are heavy, so these shares needn't show which atom is held most loosely.", "At 600 K its phonons are strongly damped. Heat then also shifts their frequencies, which is left out, and can change the value by a third or more.", "A separate calculation of its harmonic spectrum, by frozen waves, found no imaginary mode at its own wavevectors."]}, "run_times": {"this_property": ["Drawing of randomly displaced supercells: 1 s on 4 vCPUs (AMD EPYC).", "r²SCAN+rVV10 single point, 118 runs: from 8 s (32 atoms, 6 k-points) to 24 s (40 atoms, 2×2×2 k-mesh) on 16 vCPUs (AMD EPYC), summing to 26 min.", "r²SCAN+rVV10 single point, 26 runs (24 atoms): from 22 s to 30 s (both of those: 9 k-points) on 4 vCPUs (AMD EPYC), summing to 11 min.", "r²SCAN DFPT permittivity and Born charges with their ground state (8 atoms, 144 k-points, further k-points of its own for the field's response): 3.0 min on 4 vCPUs (Intel Xeon 6975P-C).", "phono3py and FourPhonon, phonon Boltzmann transport with three-phonon scattering and randomly sampled four-phonon processes, after a fit of force constants to given forces (8 atoms, 1,458 three-phonon q-points): 4.0 min on 16 vCPUs (Intel Xeon).", "Together these used 8.9 vCPU-hours."]}}